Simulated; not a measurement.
{"formula": "LiH", "space_group": "Fm-3m", "property": "the electronic and static permittivities, Born charges and optical vibrations at Γ", "method": {"name": "the dielectric response, starting from the crystal as relaxed in LDA", "program": "our DFT code", "run_in": "LDA", "as_run": ["Our DFT code calculated the response to a field and the vibrations at Γ by perturbation theory in LDA, for the relaxed crystal. The k-mesh may be coarse for the vibrations. It wasn't refined further, since a small error in their forces would change the static permittivity by under 4%."], "by_quantity": ["birefringence: LDA, of the electrons alone, at long wavelengths; in size", "refractive index: LDA, of the electrons alone, at long wavelengths"], "in_general": "Perturbation theory gives the electronic permittivity and, except in most magnets, the Born charges. Where it can't take the ground state's functional, another stands in. Harmonic vibrations give the ions' part. Against measurements, r²SCAN's electronic permittivity was typically 5% off (HSE06's 2%), at worst 31% high or 66% low, and the top frequency 3%. Across 120 crystals, r²SCAN's static permittivity was typically 4% off below 20, and 21% above. Our DFT code gives the electrons' response and force constants. A repeat uses VASP. Our own scripts take slopes where runs give only forces or Berry phases, impose symmetry and sum rules, find the modes, and apply Gonze and Lee's formulas."}, "notes": ["Our DFT code calculated the response to a field and the vibrations at Γ by perturbation theory in LDA, for the relaxed crystal. The k-mesh may be coarse for the vibrations. It wasn't refined further, since a small error in their forces would change the static permittivity by under 4%."], "structure": {"cell": {"a": 3.908}, "sites": [["Li", "4a", 0, 0, 0], ["H", "4b", 0.5, 0.5, 0.5]], "relaxed_in": "LDA", "starting_structure": "a measured one, of the deuterated compound, from the Crystallography Open Database"}, "values": {"electronic_permittivity": 4.98, "static_permittivity": 14.4, "refractive_index": 2.232, "birefringence": 0, "lowest_optical_vibration_at_Γ_in_cm⁻¹": 648, "highest_vibration_at_Γ_without_the_longitudinal_shift_in_cm⁻¹": 648, "highest_vibration_at_Γ_with_the_longitudinal_shift_in_cm⁻¹": 1099}, "notes_on_the_results": {"notes": ["Electronic permittivity ε∞, with the ions held: 4.98. Well below the gap and above the vibrations, the mean gives a refractive index of 2.232.", "Born charges in e, as means over directions: Li +1.02, H −1.02.", "Static permittivity, with the ions free and the cell held: 14.4. The ions' part comes from the vibration at 648 cm⁻¹, whose kinetic energy is 87% H and 13% Li.", "Optical vibrations at Γ, without the longitudinal shift, in cm⁻¹: 648* (×3). Those marked * are infrared-active. With the field that a long polar wave brings, the highest frequency in any direction is 1099 cm⁻¹."]}, "run_times": {"this_calculation": ["Our DFT code, LDA DFPT Γ-point phonons, permittivity and Born charges with their ground state (2 atoms, 10×10×10 k-mesh, 14×14×14 k-mesh for the field's response in a reduced basis): 3 s on 4 vCPUs (Intel Xeon)."]}}